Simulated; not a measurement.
{"formula": "Fe2Ni9Au", "space_group": "P4/mmm", "property": "plasma frequency and Fermi velocity", "method": {"name": "r²SCAN", "program": "The DFT code and BoltzTraP2 26.3.1", "known_error": "In our tests on 28 metals, its plasma frequencies missed the measured ones by 13% in the median and were mostly too high, most of all in the magnets Fe and FeSn, at 1.7 and 2.6 times the measured."}, "notes": ["BoltzTraP2 interpolated the bands from 164 irreducible k-points. The sums over the Fermi surface are at 300 K, without spin–orbit coupling. The plasma frequency is Drude's, unscreened. All electrons are taken to have one mean free path λ, which isn't calculated. Correlations that make electrons heavier are left out.", "These are the figures of the magnetic order that is given, and can change much with that order.", "The remaining notes are on the crystal's structure and ground state.", "r²SCAN puts the magnetic metals Cr, Fe and Co too low in energy beside many of their compounds, so one that has been made can seem unstable, most of all where that element is among its competing phases.", "r²SCAN can give a metal moments that are too large, or that the real one lacks, and can choose the wrong order."], "structure": {"cell": {"a": 3.57, "c": 10.664}, "sites": [["Fe", "2g", 0, 0, 0.3367], ["Ni", "1c", 0.5, 0.5, 0], ["Ni", "2e", 0, 0.5, 0.5], ["Ni", "2h", 0.5, 0.5, 0.339], ["Ni", "4i", 0, 0.5, 0.1797], ["Au", "1a", 0, 0, 0]], "relaxed_in": "r²SCAN", "starting_structure": "a guess, made by putting other elements into a known structure and scaling its cell"}, "values": {"plasma_frequency_eV": 5.91, "rms_fermi_velocity_1e5_m_per_s": 4.87, "resistivity_times_mean_free_path_1e-16_ohm_m2": 9.5, "lowest_plasma_frequency_eV": 5.83, "highest_plasma_frequency_eV": 5.94, "resistivity_times_mean_free_path_along_best_axis_1e-16_ohm_m2": 8.63, "resistivity_times_mean_free_path_along_worst_axis_1e-16_ohm_m2": 11.9, "spin_polarisation_of_current_percent": 68}, "ground_state": {"method": "r²SCAN", "program": "dft", "energy_above_hull_meV_per_atom": 35, "magnetic_order": "ferromagnetic"}, "notes_on_the_results": {"notes": ["The plasma frequency is 5.94 eV in the ab plane and 5.83 along c, with a root mean square of 5.91.", "The resistivity times λ is 8.63 × 10⁻¹⁶ Ω m² in the ab plane and 11.9 along c, with a harmonic mean of 9.50.", "The mean plasma frequency is 5.41 eV for the majority spin and 2.36 eV for the minority spin, which add in squares. In these sums the two spins have 0.13 and 0.50 states per eV and atom, with root-mean-square velocities of 9.74 and 2.19 × 10⁵ m/s. With one relaxation time, the current's spin polarisation is 68%, in favour of the majority spin."]}, "run_times": {"this_property": ["r²SCAN single point with band energies, 4 runs (12 atoms, 726 k-points, spin-polarised): from 26 s (bands at 60 k-points) to 48 s (bands at 164 k-points) on 16 vCPUs (Intel Xeon), summing to 2.5 min.", "BoltzTraP2, band interpolation and Boltzmann transport, 2 runs (12 atoms, 25 bands): 42 s (60 irreducible k-points) and 47 s (164 irreducible k-points) on 4 vCPUs (AMD EPYC).", "Together these used 46 vCPU-minutes."]}}